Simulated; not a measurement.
{"series": "Responses to fields and strains: ZrO2 with 2 X on cation sites, in a cell of 32 formula units, as a (111) film at -1% strain", "what_changes": "the element X", "about": "These values are gathered from the members' own records, and the series may have further members that aren't given here. A pair of members is compared in the methods that have both. The methods disagree on it if two put it in opposite orders, each by more than any stated margin, and it's otherwise too close to tell if one is within that margin. Signs are counted likewise. A percentage is null where the mean size is within the margin. Agreement between methods doesn't show that they're right.", "quantities": [{"quantity": "the polar phase's static permittivity normal to the film", "methods_and_checks": ["DFT, for one domain at 0 K, from structures that the learned potential PET-MAD proposed. Each functional has its own relaxations. Against measurements, the static permittivity of stress-free cells in r²SCAN+rVV10 had errors of −31 to +145% (8 values) in HfO2 and its alloys and −11 to +27% (6 values) in ZrO2 and its alloys."], "members": [{"member": "Si", "note": "In r²SCAN the polar cell lies 25% of the way from the pure phase to the tetragonal phase, so its piezoelectric constants can be far from an undistorted one's.", "r²SCAN+rVV10": 28.2, "r²SCAN": 29.0, "PBEsol": 30.0, "LDA": 29.1}, {"member": "Ge", "r²SCAN+rVV10": 28.2, "r²SCAN": 28.9, "PBEsol": 29.6, "LDA": 26.9}, {"member": "Ce", "r²SCAN+rVV10": 26.4, "r²SCAN": 27.3, "PBEsol": 27.9, "LDA": 26.0}, {"member": "Ti", "r²SCAN+rVV10": 26.8, "r²SCAN": 27.9, "PBEsol": 28.2, "LDA": 26.1}], "agreement": {"margin": 0.3, "all methods": {"on_each_member's_sign": {"agree": 4, "disagree": 0}, "on_each_pair's_order": {"agree": 4, "disagree": 0, "too_close_to_tell": 2}}, "r²SCAN against r²SCAN+rVV10": {"on_each_member's_sign": {"agree": 4, "disagree": 0}, "on_each_pair's_order": {"agree": 5, "disagree": 0, "too_close_to_tell": 1}, "mean_difference": 0.875, "mean_absolute_difference_as_percent_of_the_mean_size": 3.2, "mean_absolute_difference_in_changes_between_members_as_percent_of_their_mean_size": 19.1}, "PBEsol against r²SCAN+rVV10": {"on_each_member's_sign": {"agree": 4, "disagree": 0}, "on_each_pair's_order": {"agree": 4, "disagree": 0, "too_close_to_tell": 2}, "mean_difference": 1.53, "mean_absolute_difference_as_percent_of_the_mean_size": 5.6, "mean_absolute_difference_in_changes_between_members_as_percent_of_their_mean_size": 19.1}, "LDA against r²SCAN+rVV10": {"on_each_member's_sign": {"agree": 4, "disagree": 0}, "on_each_pair's_order": {"agree": 4, "disagree": 0, "too_close_to_tell": 2}, "mean_difference": -0.375, "mean_absolute_difference_as_percent_of_the_mean_size": 3.0, "mean_absolute_difference_in_changes_between_members_as_percent_of_their_mean_size": 101.5}}}, {"quantity": "the polar phase's e33, in C/m²", "methods_and_checks": ["DFT, for one domain at 0 K, from structures that the learned potential PET-MAD proposed. Each functional has its own relaxations. Signs are for an axis along the polarisation, as counted from the fluorite structure. This quantity wasn't checked against measurements in HfO2 or ZrO2."], "members": [{"member": "Si", "note": "In r²SCAN the polar cell lies 25% of the way from the pure phase to the tetragonal phase, so its piezoelectric constants can be far from an undistorted one's.", "r²SCAN+rVV10": -1.88, "r²SCAN": -1.75, "PBEsol": -1.89, "LDA": -2.52}, {"member": "Ge", "r²SCAN+rVV10": -2.25, "r²SCAN": -2.01, "PBEsol": -2.14, "LDA": -2.38}, {"member": "Ce", "r²SCAN+rVV10": -1.94, "r²SCAN": -1.69, "PBEsol": -1.82, "LDA": -2.11}, {"member": "Ti", "r²SCAN+rVV10": -2.06, "r²SCAN": -2.01, "PBEsol": -1.9, "LDA": -2.1}], "agreement": {"margin": 0.015, "all methods": {"on_each_member's_sign": {"agree": 4, "disagree": 0}, "on_each_pair's_order": {"agree": 1, "disagree": 3, "too_close_to_tell": 2}}, "r²SCAN against r²SCAN+rVV10": {"on_each_member's_sign": {"agree": 4, "disagree": 0}, "on_each_pair's_order": {"agree": 4, "disagree": 1, "too_close_to_tell": 1}, "mean_difference": 0.168, "mean_absolute_difference_as_percent_of_the_mean_size": 8.2, "mean_absolute_difference_in_changes_between_members_as_percent_of_their_mean_size": 57.7}, "PBEsol against r²SCAN+rVV10": {"on_each_member's_sign": {"agree": 4, "disagree": 0}, "on_each_pair's_order": {"agree": 4, "disagree": 1, "too_close_to_tell": 1}, "mean_difference": 0.095, "mean_absolute_difference_as_percent_of_the_mean_size": 4.9, "mean_absolute_difference_in_changes_between_members_as_percent_of_their_mean_size": 42.3}, "LDA against r²SCAN+rVV10": {"on_each_member's_sign": {"agree": 4, "disagree": 0}, "on_each_pair's_order": {"agree": 2, "disagree": 3, "too_close_to_tell": 1}, "mean_difference": -0.245, "mean_absolute_difference_as_percent_of_the_mean_size": 12.1, "mean_absolute_difference_in_changes_between_members_as_percent_of_their_mean_size": 149.6}}}, {"quantity": "the polar phase's d33 with its plane clamped, in pm/V", "methods_and_checks": ["DFT, for one domain at 0 K, from structures that the learned potential PET-MAD proposed. Each functional has its own relaxations. Signs are for an axis along the polarisation, as counted from the fluorite structure. This quantity wasn't checked against measurements in HfO2 or ZrO2."], "members": [{"member": "Si", "note": "In r²SCAN the polar cell lies 25% of the way from the pure phase to the tetragonal phase, so its piezoelectric constants can be far from an undistorted one's.", "r²SCAN+rVV10": -5.54, "r²SCAN": -8.17, "PBEsol": -5.4, "LDA": -3.13}, {"member": "Ge", "r²SCAN+rVV10": -6.39, "r²SCAN": -6.78, "PBEsol": -6.42, "LDA": -4.03}, {"member": "Ce", "r²SCAN+rVV10": -3.57, "r²SCAN": -3.84, "PBEsol": -3.39, "LDA": -3.0}, {"member": "Ti", "r²SCAN+rVV10": -2.52, "r²SCAN": -3.02, "PBEsol": -2.22, "LDA": -1.88}], "agreement": {"margin": 0.05, "all methods": {"on_each_member's_sign": {"agree": 4, "disagree": 0}, "on_each_pair's_order": {"agree": 5, "disagree": 1}}, "r²SCAN against r²SCAN+rVV10": {"on_each_member's_sign": {"agree": 4, "disagree": 0}, "on_each_pair's_order": {"agree": 5, "disagree": 1}, "mean_difference": -0.948, "mean_absolute_difference_as_percent_of_the_mean_size": 21.0, "mean_absolute_difference_in_changes_between_members_as_percent_of_their_mean_size": 52.9}, "PBEsol against r²SCAN+rVV10": {"on_each_member's_sign": {"agree": 4, "disagree": 0}, "on_each_pair's_order": {"agree": 6, "disagree": 0}, "mean_difference": 0.147, "mean_absolute_difference_as_percent_of_the_mean_size": 3.6, "mean_absolute_difference_in_changes_between_members_as_percent_of_their_mean_size": 7.6}, "LDA against r²SCAN+rVV10": {"on_each_member's_sign": {"agree": 4, "disagree": 0}, "on_each_pair's_order": {"agree": 6, "disagree": 0}, "mean_difference": 1.49, "mean_absolute_difference_as_percent_of_the_mean_size": 33.2, "mean_absolute_difference_in_changes_between_members_as_percent_of_their_mean_size": 53.3}}}, {"quantity": "the tetragonal phase's static permittivity normal to the film, with its fourfold axis at about 55° to the film's normal", "methods_and_checks": ["DFT, for one domain at 0 K, from structures that the learned potential PET-MAD proposed. Each functional has its own relaxations. Against measurements, the static permittivity of stress-free cells in r²SCAN+rVV10 had errors of −31 to +145% (8 values) in HfO2 and its alloys and −11 to +27% (6 values) in ZrO2 and its alloys."], "members": [{"member": "Si", "note": "In r²SCAN+rVV10 and r²SCAN the tetragonal cell has distorted with the cell's own period, and only 73% of the Hf and Zr that could have eight bonds keep them. That can halve its permittivity.", "r²SCAN+rVV10": 81.4, "r²SCAN": 131.7, "PBEsol": 381.3, "LDA": 41.3}, {"member": "Ge", "r²SCAN+rVV10": 58.4, "r²SCAN": 92.7, "PBEsol": 62.6, "LDA": 37.9}, {"member": "Ce", "r²SCAN+rVV10": 59.8, "r²SCAN": 77.1, "PBEsol": 61.6, "LDA": 43.4}, {"member": "Ti", "note": "In r²SCAN the tetragonal cell has distorted with the cell's own period, and only 77% of the Hf and Zr that could have eight bonds keep them. That can halve its permittivity. The other methods are in a less distorted form.", "r²SCAN+rVV10": 65.5, "r²SCAN": 63.5, "PBEsol": 81.6, "LDA": 54.1}], "agreement": {"margin": 0.5, "all methods": {"on_each_member's_sign": {"agree": 4, "disagree": 0}, "on_each_pair's_order": {"agree": 1, "disagree": 5}}, "r²SCAN against r²SCAN+rVV10": {"on_each_member's_sign": {"agree": 4, "disagree": 0}, "on_each_pair's_order": {"agree": 3, "disagree": 3}, "mean_difference": 25.0, "mean_absolute_difference_as_percent_of_the_mean_size": 39.2, "mean_absolute_difference_in_changes_between_members_as_percent_of_their_mean_size": 232.8}, "PBEsol against r²SCAN+rVV10": {"on_each_member's_sign": {"agree": 4, "disagree": 0}, "on_each_pair's_order": {"agree": 5, "disagree": 1}, "mean_difference": 80.5, "mean_absolute_difference_as_percent_of_the_mean_size": 121.5, "mean_absolute_difference_in_changes_between_members_as_percent_of_their_mean_size": 1213.1}, "LDA against r²SCAN+rVV10": {"on_each_member's_sign": {"agree": 4, "disagree": 0}, "on_each_pair's_order": {"agree": 4, "disagree": 2}, "mean_difference": -22.1, "mean_absolute_difference_as_percent_of_the_mean_size": 33.3, "mean_absolute_difference_in_changes_between_members_as_percent_of_their_mean_size": 120.7}}}, {"quantity": "the monoclinic phase's static permittivity normal to the film, with its long axis (when stress-free) at about 55° to the film's normal, its twofold axis at about 55° to the film's normal and the normal within its acute angle", "methods_and_checks": ["DFT, for one domain at 0 K, from structures that the learned potential PET-MAD proposed. Each functional has its own relaxations. Against measurements, the static permittivity of stress-free cells in r²SCAN+rVV10 had errors of −31 to +145% (8 values) in HfO2 and its alloys and −11 to +27% (6 values) in ZrO2 and its alloys."], "members": [{"member": "Si", "note": "In every method the monoclinic cell lies 33 to 37% of the way from the pure phase to the tetragonal phase, so its permittivity can be far from an undistorted one's. The monoclinic phase's ions don't respond linearly to fields of ±1 MV/cm in r²SCAN+rVV10, so its linear values may hold only for much smaller ones.", "r²SCAN+rVV10": 21.7, "r²SCAN": 21.6, "PBEsol": 22.9}, {"member": "Ge", "note": "In every method the monoclinic cell lies 30 to 40% of the way from the pure phase to the polar phase or the tetragonal phase, so its permittivity can be far from an undistorted one's.", "r²SCAN+rVV10": 21.6, "r²SCAN": 21.4, "PBEsol": 22.9, "LDA": 23.0}, {"member": "Ti", "note": "In every method the monoclinic cell lies 33 to 39% of the way from the pure phase to the tetragonal phase, so its permittivity can be far from an undistorted one's.", "r²SCAN+rVV10": 22.3, "r²SCAN": 22.4, "PBEsol": 23.1, "LDA": 22.7}], "agreement": {"margin": 0.2, "all methods": {"on_each_member's_sign": {"agree": 3, "disagree": 0}, "on_each_pair's_order": {"agree": 0, "disagree": 1, "too_close_to_tell": 2}}, "r²SCAN against r²SCAN+rVV10": {"on_each_member's_sign": {"agree": 3, "disagree": 0}, "on_each_pair's_order": {"agree": 2, "disagree": 0, "too_close_to_tell": 1}, "mean_difference": -0.0667, "mean_absolute_difference_as_percent_of_the_mean_size": 0.6, "mean_absolute_difference_in_changes_between_members_as_percent_of_their_mean_size": 42.9}, "PBEsol against r²SCAN+rVV10": {"on_each_member's_sign": {"agree": 3, "disagree": 0}, "on_each_pair's_order": {"agree": 0, "disagree": 0, "too_close_to_tell": 3}, "mean_difference": 1.1, "mean_absolute_difference_as_percent_of_the_mean_size": 5.0, "mean_absolute_difference_in_changes_between_members_as_percent_of_their_mean_size": 71.4}, "LDA against r²SCAN+rVV10": {"on_each_member's_sign": {"agree": 2, "disagree": 0}, "on_each_pair's_order": {"agree": 0, "disagree": 1}, "mean_difference": 0.9, "mean_absolute_difference_as_percent_of_the_mean_size": 4.1, "mean_absolute_difference_in_changes_between_members_as_percent_of_their_mean_size": 142.9}}}]}